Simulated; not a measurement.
{"what": "The least recoil energy that knocks HfF₂ off a surface, as in sputtering and in the ion step of plasma atomic layer etching", "surface": "fluorinated monoclinic HfO₂(-111), with 18.3 F per nm², then modified (O replaced by 2 F: 3 in the cell, or 2.3 per nm²)", "kick": "It's given to the group HfF₂, led by its Hf, along the outward normal. All its atoms get the same velocity, whereas a real collision usually hits one. Of a recoil of the Hf alone, only 82% would be the motion of the group as a whole, so its threshold could be quite different.", "series": "Other records change the material, its ending, the modifier, its coverage, the kicked atoms or the angle.", "method": "Born–Oppenheimer molecular dynamics in plane-wave PAW DFT, with r²SCAN in VASP, a cutoff of 400 eV and no dipole correction. It has Γ alone, Gaussian smearing of 0.08 eV, whose free energy it follows, and the PAW files F, Hf_pv and O.", "search": "The kicked atoms are given one common velocity, and the rest start still, at 0 K. Velocity Verlet moves them on VASP's forces, with no thermostat and a time step that keeps each move under about 0.1 Å. As bonds stretch, the electrons are solved again from spin-polarised starts, and a lower state is taken. A trial near the threshold then goes back to about where that state became the lower. The energy that it still gains is added to the outward motion of the kicked atoms and their ligands. A trial ends once the leading atom has turned back, or has come clear, with whatever it carries, by 2.5 Å more than the covalent radii's sum and at least 4 Å, or by 0.8 Å less once it's over the whole slab and pulled by under 0.2 eV/Å. One that does neither in 1.6 ps or 700 steps, or that nears the slab's next image, counts as not leaving. One that is clear counts as leaving if it has energy to spare. That is its kinetic energy along the normal, less the binding that remains and the numerical drift of the total energy, of which a hot molecule, or one with atoms that weren't kicked, is charged only its rise's share. The binding comes from the slab and the fragment calculated apart, each neutral and as it stands. Kicks are tried until one that takes it off and one that doesn't lie within 6%. That assumes that a stronger kick never does less, which can fail where the atom runs into others or can take them with it. Where that seemed likely, a weaker kick was tried too.", "limits": "This is one site and one direction, and counts only the first flight. What leaves is taken to be neutral, and the electrons stay in their lowest state that was found. Their total spin is free to change, which a real flight may be too quick for, and would then cost more. There are no vibrations, which would spread the threshold, and no spin–orbit coupling, which would lower it for a heavy open-shell atom. It isn't the ion energy at which sputtering begins, since an ion passes on only part of its energy, and that has to be turned outwards.", "check_against_measurements": "Three thresholds in r²SCAN were checked against electron-beam damage. A threshold's largest part is the energy to free an atom, which was checked by 24 elements' cohesive energies, without zero-point or spin–orbit terms. In r²SCAN those are a mean of 0.36 eV (6%) off, and the differences between elements 0.51 eV (25%), of which 94% have the right sign. The three thresholds meet the marks that were set beforehand, and those differences miss theirs, of 20%. Neither check has a surface of this sort, so it's unchecked.", "slab": "Hf₃₆F₅₄O₄₅, over 131 Å². The slab was cut from the bulk crystal, with 3 trilayers, of which the lowest is held. Some of the top layer's O were each exchanged for two F, at places that were sought with the learned potential PET-MAD and ranked in r²SCAN+rVV10. That layer is an oxyfluoride, with about a quarter of the F below the surface. Its back has the same ending, which is held too. The modified layer is the lowest, in r²SCAN+rVV10 in our DFT code, of those that learned potentials proposed after 9,015 trial structures. A plasma leaves a layer that is less ordered, and often thicker. A search found a rearranged form of the unmodified surface that r²SCAN+rVV10 puts 1.99 eV a cell lower, which wasn't used. Its lattice is r²SCAN+rVV10's, from our DFT code. Its free atoms were relaxed in r²SCAN in VASP, to a largest force of 0.04 eV/Å.", "threshold_in_r²SCAN": {"eV": 9.55, "between_eV": [9.517, 10.04], "found": "where the spare energy vanishes, by interpolation", "the_Hf_leaves_just_above_it_as": "HfF₄", "note": "After a kick of 9.517 eV, HfF₄ comes clear, but too slowly along the normal to get away. It then still has 1.0 eV of sideways motion, and wasn't followed further, so it might bounce off, and a kick under this threshold remove it in the end."}, "the_kicked_atoms": {"about": "In r²SCAN, before the kick. Bonds are judged by distance, up to 1.25 times the covalent radii's sum, but none is counted between a compound's cations, and only one for an H on a non-metal. Bader's charges scatter by about 0.1 e between like atoms.", "kicked_mass_Da": 216.5, "depth_of_the_Hf_under_the_highest_atom_Å": 1.52, "bonds_to_the_rest_Å": {"Hf–F": [2.08, 2.13, 2.15, 2.23, 2.36]}, "bonds_within_the_group_Å": {"Hf–F": [1.86, 1.87]}, "Bader_charges_e": {"the_kicked_Hf": 2.77, "the_whole_group": 1.49, "mean_of_the_atoms_that_hold_it": {"F": -0.73}}, "the_slab's_gap_on_these_k_points_eV": 4.97}, "frozen_removal_energy": {"about": "The energy to take the kicked atoms far away with every atom frozen, theirs and the slab's, as single points on the r²SCAN structure. The slab and the free atoms are each neutral, and each the lowest that a few starting spins led to. The other methods start from r²SCAN's electronic states, and only rVV10 has long-range dispersion. Nothing relaxes, so it's more than a desorption energy.", "eV": {"r²SCAN": 15.6, "r²SCAN+rVV10": 15.85, "PBEsol": 14.78, "RPBE": 13.35, "HSE06": 16.02}, "the_methods": "agree that it costs energy", "spread_eV": 2.67, "spread_%_of_r²SCAN's": 17.1, "moments_in_r²SCAN_μB": {"free HfF₂": 0, "the slab that is left": 2.0}}, "trials_in_r²SCAN": [{"kick_eV": 8.089, "outcome": "the Hf turned back", "after_fs": 495, "steps_calculated": 170, "highest_rise_of_the_group's_centre_Å": 3.68, "drift_of_the_total_energy_%_of_the_kick": 10.7}, {"kick_eV": 9.517, "outcome": "HfF₄ comes clear, but would fall back", "after_fs": 569, "steps_calculated": 209, "highest_rise_of_the_group's_centre_Å": 4.76, "binding_that_remains_eV": 0.03, "spare_eV": -0.03, "drift_of_the_total_energy_%_of_the_kick": 12.6}, {"kick_eV": 10.04, "outcome": "HfF₄ leaves", "after_fs": 379, "steps_calculated": 138, "highest_rise_of_the_group's_centre_Å": 4.57, "binding_that_remains_eV": 0.08, "spare_eV": 0.45, "drift_of_the_total_energy_%_of_the_kick": 8.2}, {"kick_eV": 10.59, "outcome": "HfF₄ leaves", "after_fs": 345, "steps_calculated": 126, "highest_rise_of_the_group's_centre_Å": 4.67, "binding_that_remains_eV": 0.08, "spare_eV": 0.77, "drift_of_the_total_energy_%_of_the_kick": 8.1}, {"kick_eV": 13.33, "outcome": "HfF₄ leaves", "after_fs": 247, "steps_calculated": 85, "highest_rise_of_the_group's_centre_Å": 5.1, "kinetic_energy_along_the_normal_eV": 3.45, "binding_that_remains_eV": 0.07, "spare_eV": 3.07, "drift_of_the_total_energy_%_of_the_kick": 3.4}, {"kick_eV": 22.21, "outcome": "HfF₄ leaves", "after_fs": 118, "steps_calculated": 56, "highest_rise_of_the_group's_centre_Å": 4.09, "kinetic_energy_along_the_normal_eV": 12.12, "binding_that_remains_eV": 0.23, "spare_eV": 11.61, "drift_of_the_total_energy_%_of_the_kick": 1.5}], "the_slowest_flight_that_left": {"about": "In r²SCAN, after the kick of 10.04 eV. The rise, the kinetic energy and the pull are along the normal, for the centre of mass of the kicked atoms with any ligands that hung on them, less any that have broken away. Their moment is that within the PAW spheres, which hold only part of it.", "columns": ["fs", "rise_Å", "kinetic_energy_eV", "the_cell's_potential_energy_eV", "pull_back_eV_per_Å", "moment_μB"], "rows": [[20.04, 0.58, 8.55, 1.35, 4.05, 0.0], [38.04, 1.05, 6.44, 2.9, 4.88, 0.0], [59.04, 1.5, 4.24, 4.01, 4.57, 0.0], [89.04, 2.0, 2.17, 4.9, 3.99, 0.0], [130.93, 2.53, 1.91, 4.63, 3.27, 0.0], [177.77, 3.01, 1.34, 5.26, -3.37, 0.0], [231.67, 3.52, 0.97, 5.48, -2.43, 0.0], [292.24, 4.0, 0.67, 4.36, 0.62, 0.0], [370.09, 4.5, 0.63, 5.87, -2.23, 0.0]], "hardest_pull_eV_per_Å": 4.94, "at_a_rise_of_Å": 1.25, "as_HfF₄_comes_clear": {"angle_from_the_normal_deg": 45, "kinetic_energy_of_its_rotation_and_vibration_eV": 2.05, "kinetic_energy_of_the_slab_eV": 2.0, "largest_move_of_an_atom_of_the_slab_Å": 2.1}}, "tests_of_the_method": {"The frozen removal energy in r²SCAN on a shifted 2×2 mesh": {"eV": 15.65, "difference_eV": 0.06, "difference_%": 0.4}}, "structure": {"about": "In Å, with atoms counted from 0.", "cell": [[11.87, 0.0, 0.0], [-4.945, 11.033, 0.0], [0.0, 0.0, 27.4]], "symbols": ["F", "F", "F", "F", "F", "F", "F", "F", "F", "F", "F", "F", "F", "F", "F", "F", "F", "F", "Hf", "Hf", "Hf", "O", "O", "O", "Hf", "Hf", "Hf", "Hf", "Hf", "Hf", "F", "F", "F", "Hf", "Hf", "Hf", "F", "F", "F", "O", "O", "O", "O", "O", "O", "O", "O", "O", "O", "O", "O", "O", "O", "O", "O", "O", "O", "Hf", "Hf", "Hf", "O", "O", "O", "Hf", "Hf", "Hf", "Hf", "Hf", "Hf", "O", "O", "O", "Hf", "Hf", "Hf", "O", "O", "O", "O", "O", "O", "O", "O", "O", "O", "O", "O", "O", "O", "O", "O", "F", "F", "F", "Hf", "Hf", "Hf", "F", "F", "F", "Hf", "Hf", "Hf", "Hf", "Hf", "Hf", "O", "Hf", "Hf", "Hf", "F", "F", "F", "F", "F", "F", "F", "F", "F", "F", "F", "F", "F", "F", "F", "F", "F", "F", "F", "F", "F", "F", "O", "F", "F"], "positions": [[-1.868, 9.308, 2.0], [3.736, 5.632, 2.0], [9.338, 1.95, 2.002], [0.893, 5.012, 2.549], [6.496, 1.331, 2.55], [7.156, 8.689, 2.55], [2.478, 2.904, 2.79], [3.136, 10.257, 2.793], [8.741, 6.584, 2.793], [-0.059, 2.375, 2.91], [6.208, 6.051, 2.912], [0.603, 9.726, 2.913], [7.902, 3.656, 3.112], [2.297, 7.333, 3.113], [-3.308, 11.009, 3.113], [10.588, 0.273, 3.436], [4.982, 3.952, 3.436], [-0.624, 7.63, 3.437], [-1.566, 9.832, 3.786], [9.644, 2.478, 3.787], [4.039, 6.155, 3.787], [4.238, 0.622, 3.831], [-1.368, 4.301, 3.831], [4.898, 7.978, 3.832], [0.721, 3.875, 4.045], [6.986, 7.552, 4.046], [6.326, 0.195, 4.047], [3.796, 2.488, 4.232], [4.457, 9.844, 4.234], [-1.809, 6.166, 4.234], [2.743, 4.551, 4.499], [8.348, 0.873, 4.5], [-2.862, 8.229, 4.502], [1.144, 7.705, 4.713], [6.749, 4.027, 4.713], [0.484, 0.349, 4.714], [1.806, 2.053, 4.871], [8.072, 5.729, 4.874], [2.467, 9.407, 4.875], [5.873, 2.157, 4.941], [0.267, 5.835, 4.941], [6.533, 9.512, 4.942], [-0.677, 2.062, 5.205], [5.588, 5.74, 5.205], [-0.017, 9.419, 5.206], [8.494, 3.226, 5.455], [2.889, 6.904, 5.455], [-2.716, 10.583, 5.456], [4.452, 10.245, 6.182], [3.818, 2.883, 6.177], [-1.799, 6.572, 6.168], [6.614, 0.171, 6.518], [1.003, 3.86, 6.513], [7.255, 7.559, 6.524], [0.866, 7.609, 6.794], [0.215, 0.274, 6.8], [6.479, 3.926, 6.809], [5.532, 1.939, 7.054], [6.141, 9.338, 7.082], [-0.099, 5.624, 7.035], [4.232, 0.408, 7.265], [4.875, 7.764, 7.299], [-1.387, 4.079, 7.256], [0.358, 9.636, 7.36], [5.966, 5.968, 7.328], [-0.298, 2.296, 7.35], [-2.664, 10.848, 7.461], [2.929, 7.167, 7.501], [8.532, 3.466, 7.494], [-1.585, 9.012, 7.546], [9.625, 1.667, 7.554], [4.03, 5.347, 7.548], [8.337, 0.096, 7.772], [2.741, 3.805, 7.754], [-2.891, 7.486, 7.737], [2.416, 9.16, 8.088], [1.816, 1.823, 8.023], [8.039, 5.525, 8.01], [7.239, 1.919, 8.32], [-3.982, 9.333, 8.285], [1.635, 5.614, 8.248], [5.106, 10.203, 8.643], [0.373, 9.971, 9.385], [-0.213, 2.609, 9.377], [6.006, 6.228, 9.375], [2.649, -0.099, 9.522], [8.907, 3.684, 9.557], [3.285, 7.218, 9.647], [3.054, 10.971, 9.905], [2.281, 3.732, 9.769], [-3.318, 7.436, 9.786], [0.099, 0.08, 10.054], [6.581, 3.8, 10.444], [0.755, 7.41, 9.753], [1.968, 8.987, 10.21], [7.863, 5.497, 10.121], [1.644, 1.785, 10.122], [3.478, 1.887, 11.024], [6.224, 8.759, 10.556], [-0.034, 4.991, 10.382], [0.889, 3.422, 13.869], [5.018, 10.679, 10.577], [-4.053, 11.036, 13.387], [-3.472, 9.378, 10.449], [7.638, 2.005, 10.663], [1.887, 5.662, 10.461], [9.731, 1.562, 10.84], [-1.407, 3.497, 10.913], [4.948, 7.011, 10.97], [-0.701, 10.97, 11.064], [-2.286, 5.45, 11.196], [3.9, 9.069, 11.277], [1.034, 9.845, 11.743], [0.523, 2.417, 11.761], [6.784, 6.189, 11.698], [8.566, 3.371, 11.955], [2.004, 7.335, 11.731], [5.712, 1.266, 10.515], [5.979, 10.678, 12.445], [7.448, 1.112, 12.325], [1.531, 4.741, 12.299], [4.877, 7.333, 12.828], [-0.885, 3.983, 12.837], [4.219, 0.063, 12.947], [2.436, 4.159, 14.627], [-3.967, 9.043, 12.406], [-1.574, 9.058, 11.114], [4.476, 2.818, 8.573], [-0.084, 3.87, 15.394], [3.844, 5.354, 11.234], [-1.228, 6.431, 8.547], [-3.474, 10.086, 14.882], [8.805, 11.176, 11.688], [-5.216, 12.564, 14.06], [2.042, 1.688, 13.821]], "held_atoms": [0, 1, 2, 3, 4, 5, 6, 7, 8, 9, 10, 11, 12, 13, 14, 15, 16, 17, 18, 19, 20, 21, 22, 23, 24, 25, 26, 27, 28, 29, 30, 31, 32, 33, 34, 35, 36, 37, 38, 39, 40, 41, 42, 43, 44, 45, 46, 47], "kicked_atoms": [100, 124, 128], "direction_of_the_kick": [0, 0, 1], "moves_of_over_0.2_Å_by_the_end_of_the_trial_at_10.04_eV": {"O 85": [-0.03, 0.07, 0.19], "F 92": [-0.16, -0.06, -0.53], "Hf 94": [0.22, 0.04, -0.06], "F 97": [-0.03, -0.27, 0.26], "F 98": [0.23, -0.11, 0.38], "F 99": [0.08, -0.02, -0.33], "Hf 100": [-0.96, -2.15, 4.73], "Hf 102": [-0.66, 0.89, 0.02], "Hf 107": [0.07, 0.18, -0.15], "Hf 109": [0.15, -0.18, -0.11], "F 110": [0.09, 0.08, -0.33], "F 111": [0.19, 0.05, -0.05], "F 112": [0.23, 0.14, -0.02], "F 113": [-1.53, 1.16, 0.83], "F 114": [-0.34, -0.33, 0.02], "F 115": [-0.47, 0.48, -0.22], "F 116": [0.3, 0.12, -0.07], "F 118": [-0.27, 0.07, 0.19], "F 119": [0.09, 0.33, 0.09], "F 120": [-0.22, 0.34, -0.19], "F 121": [-0.07, 0.18, 0.11], "F 122": [-0.75, -2.19, 6.75], "F 123": [-0.52, -0.71, -0.31], "F 124": [-1.57, -3.13, 5.62], "F 125": [0.3, 1.11, -0.2], "F 126": [0.05, -0.18, -0.4], "F 128": [-0.5, -4.07, 2.06], "F 131": [-0.08, 1.07, -0.24], "O 132": [-1.04, 1.79, 0.22], "F 133": [-0.47, 0.16, 0.58], "F 134": [-1.87, 1.3, 4.21]}}, "run_times": ["r²SCAN relaxation in VASP (135 atoms): 1,688 s on 32 vCPUs (AMD EPYC).", "single point in VASP (r²SCAN), 9 runs (130 to 135 atoms): 143 to 4,842 s each on 32 vCPUs (AMD EPYC, Intel Xeon).", "single points of a free atom or molecule in VASP, in several spin states (r²SCAN), 6 runs (3 to 5 atoms): 197 to 576 s each on 16 vCPUs (AMD EPYC, Intel Xeon).", "a leg of a r²SCAN trajectory in VASP, 23 runs (135 atoms): 296 to 5,567 s each on 32 vCPUs (AMD EPYC, Intel Xeon).", "single points in VASP (r²SCAN, r²SCAN+rVV10, PBEsol, RPBE), 2 runs (132 to 135 atoms): 415 to 2,802 s each on 32 vCPUs (AMD EPYC, Intel Xeon).", "single points of a free atom or molecule in VASP, in several spin states (r²SCAN, r²SCAN+rVV10, PBEsol, RPBE) (3 atoms): 525 s on 16 vCPUs (AMD EPYC).", "r²SCAN single point in VASP, with Bader's charges by critic2 (135 atoms): 216 s on 32 vCPUs (Intel Xeon).", "single points in VASP (r²SCAN, HSE06), 2 runs (132 to 135 atoms): 1,444 to 4,110 s each on 32 vCPUs (AMD EPYC).", "single points of a free atom or molecule in VASP, in several spin states (r²SCAN, HSE06) (3 atoms): 362 s on 16 vCPUs (AMD EPYC)."]}